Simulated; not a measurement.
{"formula": "HoSCl", "space_group": "Pmmn", "property": "band gap", "method": {"name": "HSE06, without phonons or spin–orbit coupling", "program": "our DFT code", "known_error": "In our tests on six semiconductors with 4f electrons in the core, HSE06's gap was narrower than the measured one, mostly an edge of absorption, by 0.35 eV on average and by up to 0.6."}, "notes": ["Real 4f levels can lie within the gap, and absorb light below it.", "Coordinates of k are in the reciprocal axes of the conventional cell.", "The remaining notes are on the crystal's structure and ground state.", "Ho is calculated as trivalent, with its 4f electrons held in the core, so their moment and levels are left out. Its PAW file is pslibrary's, regenerated with an added f projector that was set by agreement with VASP."], "structure": {"origin_choice": 2, "cell": {"a": 3.955, "b": 5.314, "c": 7.425}, "sites": [["Ho", "2a", 0.25, 0.25, 0.1546], ["S", "2b", 0.25, 0.75, 0.0979], ["Cl", "2b", 0.25, 0.75, 0.6097]], "relaxed_in": "r²SCAN+rVV10", "starting_structure": "a calculated one, made by putting other elements into a structure from the Materials Project or the Crystallography Open Database and relaxing it with the learned potential PET-OMat"}, "values": {"band_gap_eV": 3.82, "gap_type": "direct", "valence_top_at": "Γ", "conduction_bottom_at": "Γ", "least_direct_gap_eV": 3.82}, "ground_state": {"method": "r²SCAN+rVV10", "program": "our DFT code", "energy_above_hull_meV_per_atom": 11, "band_gap_eV": 3.19, "magnetic_order_without_4f_moments": "none"}, "notes_on_the_results": {"notes": ["The valence bands are as high at the zone-boundary point k = (0, 0, 0.5), to within 0.01 eV.", "The remaining notes are on the crystal's structure and ground state.", "The crystal lies 11 meV per atom above another structure of this formula, one built by analogy with a form of DySCl, in space group P2_1/c."]}, "run_times": {"this_property": ["Our DFT code, HSE06 single point with band energies (6 atoms, 32 k-points, bands at 1 k-point): 13 s on 16 vCPUs (Intel Xeon)."]}}